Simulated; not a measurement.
{"formula": "Ca3HfZr2N6", "space_group": "C2/m", "property": "point defect", "of": {"defect": "La on Ca's site", "site": ["Ca", "2a", 0, 0, 0]}, "method": {"name": "r²SCAN supercell at one k-point, searched from several starting structures in PBEsol, corrected for its size, and set against HSE06's band edges", "program": "VASP 6.6.1, with our DFT code for the band edges and the permittivity, and pydefect 0.10.1 for the correction"}, "notes": ["Charges from +1 to −1 were calculated, in a supercell of 72 atoms whose images lie 9.9 Å apart. There, at one mean-value k-point, away from Γ, VASP relaxed eleven defect structures with PBEsol, and then, with r²SCAN, the best at each charge that the defect held. A relaxation stops, often at its first step in the second functional, once it is predicted to gain under 4 meV more in the first or 8 meV in the second, and that gain is counted. One that runs out of steps may have up to 50 meV left. The size correction (after Kumagai and Oba) uses a static permittivity of 29 to 93 by axis. Of two sites it is on the one that is lowest at a charge of +1, by 0.01 eV in PBEsol. Its other charges were started only there, and on another site its levels may differ.", "Only the nearest neighbours are listed, so longer bonds may be left out."], "caution": "Some of these results are doubtful; see the notes after them.", "structure": {"cell": {"a": 14.691, "b": 3.3, "c": 6.767, "beta": 105.31}, "sites": [["Ca", "2a", 0, 0, 0], ["Ca", "4i", 0.3335, 0, 0.6664], ["Hf", "2c", 0, 0, 0.5], ["Zr", "4i", 0.3337, 0, 0.1672], ["N", "4i", 0.1578, 0, 0.6016], ["N", "4i", 0.1744, 0, 0.0638], ["N", "4i", 0.4927, 0, 0.2718]], "relaxed_in": "r²SCAN", "starting_structure": "a calculated one from the Alexandria database"}, "values": {"host_band_gap_eV": 1.41, "stable_charges": [1, 0], "transition_levels": [{"charges": "+1/0", "above_valence_band_eV": 1.41, "below_conduction_band_eV": 0.0, "kind": "shallow donor"}], "formation_energy_with_fermi_level_at_valence_band_top_eV": {"+1": -1.39, "0": 0.02}, "formation_energy_with_fermi_level_in_mid_gap_eV": -0.68, "growth_for_these_energies": {"favours_the_defect": "most", "chemical_potentials_from_elements_at_0_K_eV": {"La": 0.0, "Ca": -0.03}, "in_equilibrium_with": ["solid CaZrN₂ from the Materials Project", "solid LaZrN₂ from Alexandria"]}}, "ground_state": {"method": "r²SCAN", "program": "our DFT code", "energy_above_hull_meV_per_atom": 1, "magnetic_order": "none"}, "notes_on_the_results": {"notes": ["Aligned by the mean electrostatic potential, HSE06's valence-band top lies 0.45 eV below r²SCAN's, and its conduction-band bottom 0.12 eV above r²SCAN's, whose gap is 0.85 eV with the supercell's settings. These values leave out spin–orbit coupling, which narrows the ground state's gap by 0.02 eV. Unless it is said below, a deep level stays put while those edges move, so its depth changes by that edge's shift.", "The level (+1/0) is shallow: no deeper state of its electron was found by a search that began in PBEsol, and a hydrogen-like model with a calculated band mass of 0.31 free-electron masses binds it by under 0.01 eV.", "At a charge of +1, it has 6 N at 2.50 Å, where Ca had 6 N at 2.49 Å.", "Where La has a partly filled d or f shell, its levels are less sure, since r²SCAN misplaces such a shell. At a charge of −1 the extra electrons spread widely from each of the search's usual starting structures that settled in PBEsol, whose conduction band lies too low. So four distorted starting structures were relaxed again at a k-point where that band lies 0.48 eV higher. None gave a settled structure with those electrons localised in the gap. A DX centre isn't ruled out.", "N₂ is taken as no richer than at 1000 K and 1 bar, and all else is at 0 K. With the Fermi level less than 1.39 eV above the valence-band top its energy is below zero, so it would form until it had pushed the Fermi level back.", "The remaining notes are on the crystal's structure and ground state.", "At its size, the gap in r²SCAN is typically 20 to 40% too narrow, by our tests, and can be under half the real one."], "on_the_method": {"known_error": "Twenty donors' levels were 0.15 eV from measured ones on average, but the seven deeper than 0.1 eV were 0.4 off and the worst 1.4; formation energies were 0.5 eV off for Schottky and Frenkel pairs, nearly all in halides, and a like calculation of neutral oxygen vacancies was 0.8 eV off."}}, "run_times": {"this_property": ["Our DFT code, r²SCAN single point (12 atoms, 64 k-points): 11 s on 4 vCPUs (AMD EPYC).", "Our DFT code, HSE06 single point with band energies (12 atoms, 96 k-points, bands at 2 k-points): 52 min on 16 vCPUs (AMD EPYC).", "Our DFT code, r²SCAN single point with band energies (12 atoms, 135 k-points, bands at 4 k-points): 20 s on 4 vCPUs (Intel Xeon).", "Our DFT code, r²SCAN DFPT Γ-point phonons, permittivity and Born charges with their ground state (12 atoms, 160 k-points, further k-points of its own for the field's response): 89 s on 16 vCPUs (AMD EPYC).", "pydefect, finite-size charge corrections, 10 runs: 2 to 3 s each on 4 vCPUs, summing to 22 s.", "Its runs, timed or not, include those on the perfect crystal, and any on an element, but not those behind its hull of competing phases."]}}